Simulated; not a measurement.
{"formula": "KBr", "space_group": "Fm-3m", "property": "the optical frequencies, with the atoms that move in each", "method": {"name": "lattice dynamics at Γ, starting from the crystal as relaxed in LAK", "program": "VASP 6.6.1", "run_in": "LAK", "as_run": ["VASP calculated the vibrations at Γ from displacements in LAK, for the relaxed crystal."], "in_general": "The harmonic frequencies at the zone centre of the primitive cell are calculated in the ground state's own method and magnetic order, for a metal or an insulator. They leave out the longitudinal shift, anharmonicity and the rest of the zone, so they can't show that a crystal is stable. Against 15 or more crystals' measurements, r²SCAN's and HSE06's highest frequency was typically 2 or 3% off, more if soft. Our DFT code gives the force constants, or VASP the forces on displaced atoms, from which our own scripts take them. The scripts impose the crystal's symmetry and the acoustic sum rule, and find the modes."}, "notes": ["VASP calculated the vibrations at Γ from displacements in LAK, for the relaxed crystal."], "structure": {"cell": {"a": 6.546}, "sites": [["K", "4a", 0, 0, 0], ["Br", "4b", 0.5, 0.5, 0.5]], "relaxed_in": "LAK", "starting_structure": "a measured one from the Crystallography Open Database"}, "values": {"lowest_optical_vibration_at_Γ_in_cm⁻¹": 128, "highest_vibration_at_Γ_without_the_longitudinal_shift_in_cm⁻¹": 128}, "notes_on_the_results": {"notes": ["Optical vibrations at Γ in cm⁻¹: 128 (×3). Its kinetic energy is 67% K and 33% Br. In a polar crystal these are the transverse frequencies.", "Each element's frequency in cm⁻¹, if one of its atoms moved in every primitive cell, all in step, with the other atoms held, as a root mean square over sites and directions: K 105 and Br 74. The root mean square of all the frequencies at Γ, with the three acoustic ones as zero, is 91 cm⁻¹."]}, "run_times": {"this_calculation": ["VASP, LAK forces in one displaced cell for Γ phonons, 2 runs (2 atoms, 5×5×5 k-mesh): 21 to 22 s each on 16 vCPUs."]}}